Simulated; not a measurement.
{"formula": "C8H12N6NiO6", "space_group": "P2_1/c", "property": "Bader charges", "method": {"name": "r²SCAN+rVV10, with Bader's analysis of the density", "program": "our DFT code", "known_error": "In our tests on over 100 crystals, our DFT code's and VASP's mean charges of an element differed by 0.01 e in the median, and by about 0.3 e at most, in perchlorates, where our DFT code's match a calculation with all the electrons."}, "notes": ["Sites are numbered by element in the order of the structure's list, and are given only where an element's atoms differ by 0.05 e or more.", "A Bader charge is not an oxidation state: in a salt it's usually smaller, and in an alloy it also counts how the atoms share the space.", "Our own script averages the atoms' charges, and gives any maximum of the density on a bond between two like atoms of a non-metal or metalloid to those atoms.", "The remaining notes are on the crystal's structure and ground state.", "Without a U, the gap in r²SCAN+rVV10 of a compound with moments on an open d shell can be several times too narrow.", "r²SCAN+rVV10 can choose the wrong magnetic order, or give one to a crystal that really has none."], "caution": "The crystal's structure or ground state is in some doubt; see the notes after the results.", "values": {"mean_charges_e": {"Ni": 1.35, "C": 1.05, "O": -1.26, "N": -0.98, "H": 0.31}, "charges_of_unlike_sites_e": {"C1": 1.06, "C2": 1.06, "C3": 1.77, "C4": 0.32, "N1": -1.29, "N2": -0.74, "N3": -0.9, "H1": 0.14, "H2": 0.63, "H3": 0.63, "H4": 0.21, "H5": 0.15, "H6": 0.09}, "mean_basin_volumes_Å3": {"Ni": 8.8, "C": 7.5, "O": 17.1, "N": 12.1, "H": 4.5}}, "structure": {"cell": {"a": 7.614, "b": 12.512, "c": 7.662, "beta": 118.91}, "sites": [["Ni", "2a", 0, 0, 0], ["C", "4e", 0.0181, 0.2432, 0.0893], ["C", "4e", 0.2617, 0.1903, 0.0521], ["C", "4e", 0.4101, 0.6004, 0.7207], ["C", "4e", 0.4212, 0.1332, 0.5739], ["O", "4e", 0.0968, 0.5219, 0.2917], ["O", "4e", 0.2697, 0.5515, 0.7293], ["O", "4e", 0.4225, 0.6229, 0.5679], ["N", "4e", 0.1001, 0.1544, 0.0566], ["N", "4e", 0.1199, 0.1688, 0.6038], ["N", "4e", 0.2742, 0.2041, 0.5789], ["H", "4e", 0.1163, 0.7425, 0.3967], ["H", "4e", 0.1076, 0.0404, 0.7197], ["H", "4e", 0.2304, 0.5544, 0.3702], ["H", "4e", 0.3662, 0.1451, 0.0234], ["H", "4e", 0.3447, 0.0621, 0.4873], ["H", "4e", 0.4873, 0.1747, 0.4945]], "relaxed_in": "r²SCAN+rVV10", "starting_structure": "a measured one from the Crystallography Open Database"}, "ground_state": {"method": "r²SCAN+rVV10", "program": "our DFT code", "energy_above_hull_meV_per_atom": 175, "magnetic_order": "antiferromagnetic", "kind_of_order_is_decided_in_this_method": false}, "notes_on_the_results": {"notes": ["The basins leave out 7% of the cell, where the density is under 0.001 electrons per bohr³.", "The remaining notes are on the crystal's structure and ground state.", "The magnetic order is undecided, since the lowest states are too close to rank with confidence. The spins lie 7.3 Å or more apart and hardly couple, so they would be paramagnetic at all but the lowest temperatures.", "The gap depends on the order: in r²SCAN+rVV10 and on the same k-points, another state, with a net moment of 2.0 μB per formula unit, has a gap that is 0.07 eV narrower."]}, "run_times": {"this_property": ["Our DFT code, r²SCAN+rVV10 single point with Bader charges (66 atoms, 60 k-points, spin-polarised): 2.3 min on 16 vCPUs (AMD EPYC)."]}}